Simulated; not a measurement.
{"formula": "Zr2PdPt", "space_group": "Amm2", "property": "orbital make-up of the electronic states", "method": {"name": "r²SCAN, with Löwdin's projections of the states", "program": "our DFT code", "known_error": "In our tests on 61 crystals, our DFT code and VASP agreed within 0.05 eV on a centre and 1 point on a share nine times in ten, but another choice of orbitals often changes a share by 10 to 60% of itself, and typically moves a centre by 0.1 eV, or by 0.3 for an early metal's d and 0.7 for a metal's p."}, "notes": ["Our DFT code projects the states on free atoms' orbitals, made orthogonal by Löwdin's method, and our own script averages over energy, so counts and shares are approximate.", "A shell's centre is the mean energy of the middle 80% of its filled states, over all its element's atoms, and its marks are the means around their 10% and 90% points. Its count includes its share of the bonds, so a formally empty shell has one too.", "Energies are from the Fermi level, and states are counted down to −12 eV, or −17 for Zr 4d. A shell may have gaps between its marks, so its centre is a mean and needn't be a level. Weight in a distant band can pull a mark far out, and the centre too.", "Densities of states are of both spins, and are converged to about 5%, except beside narrow peaks and in dips. Those at the Fermi level are averaged over about 0.1 eV, so beside a steep edge they take in its tail.", "The rest of the states lies in shells that aren't named, such as most elements' outer s, or in no orbital, as between the atoms. Most metals' empty p shells aren't projected on, so their neighbours' counts and shares take in part of that weight.", "These states are calculated without spin–orbit coupling, which would split Pt 5d."], "structure": {"cell": {"a": 4.302, "b": 3.412, "c": 10.397}, "sites": [["Zr", "2a", 0, 0, 0], ["Zr", "2b", 0.5, 0, 0.281], ["Pd", "2a", 0, 0, 0.7311], ["Pt", "2b", 0.5, 0, 0.5494]], "relaxed_in": "r²SCAN", "starting_structure": "a calculated one from the Open Quantum Materials Database"}, "values": {"filled_shells": {"Zr 4d": {"electrons_per_atom": 2.9, "centre_eV": -2.56, "lower_mark_eV": -5.3, "upper_mark_eV": -0.4}, "Pd 4d": {"electrons_per_atom": 9.1, "centre_eV": -4.02, "lower_mark_eV": -5.2, "upper_mark_eV": -2.8}, "Pt 5d": {"electrons_per_atom": 8.8, "centre_eV": -4.16, "lower_mark_eV": -5.3, "upper_mark_eV": -2.7}}, "states_at_the_fermi_level_per_eV_per_atom": 0.41, "mean_states_per_eV_per_atom_in_ranges_from_the_fermi_level": {"−1.5 to 0 eV": 0.62, "−0.3 to 0 eV": 0.51, "0 to 0.3 eV": 0.47, "0 to 1.5 eV": 0.94}, "shares_at_the_fermi_level_percent": {"Zr 4d": 65, "Pt 5d": 6, "Pd 4d": 5, "the rest": 24}, "states_at_the_fermi_level_per_eV_per_atom_of_its_element": {"Zr 4d": 0.53, "Pd 4d": 0.087, "Pt 5d": 0.099}}, "ground_state": {"method": "r²SCAN", "program": "our DFT code", "energy_above_hull_meV_per_atom": 0, "magnetic_order": "none"}, "notes_on_the_results": {"notes": ["Within 1.5 eV of the Fermi level the density of states, per eV and atom and averaged over about 0.1 eV, is highest (1.40) at +0.75 eV. Within 1.5 eV of the Fermi level it is lowest (0.25) at the lower end of that range."]}, "run_times": {"this_property": ["Our DFT code, r²SCAN single point with density of states (4 atoms, 968 k-points, 6,000-point k-mesh for the density of states): 25 s on 16 vCPUs (AMD EPYC)."]}}